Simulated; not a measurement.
{"formula": "AgPSe4", "space_group": "P-1", "property": "band gap", "method": {"name": "HSE06, without phonons or spin–orbit coupling, but for the values that name the coupling", "program": "dft", "known_error": "In our tests on 80 compounds of Cu or Ag, HSE06 missed the measured gap by 0.35 eV on average, and was usually too narrow."}, "notes": ["HSE06's band edges were sought on its k-mesh, at points where the ground state's bands lie at or near their edges, and where its own levels pointed to a narrower gap. So a place that symmetry doesn't fix is usually taken from those bands, and is only rough.", "Coordinates of k are in the reciprocal axes of the conventional cell."], "caution": "The crystal's structure or ground state is in some doubt; see the notes after the results.", "structure": {"cell": {"a": 6.022, "b": 7.312, "c": 7.989, "alpha": 83.17, "beta": 97.42, "gamma": 80.21}, "sites": [["Ag", "1a", 0, 0, 0], ["Ag", "1h", 0.5, 0.5, 0.5], ["P", "2i", 0.1923, 0.7221, 0.7357], ["Se", "2i", 0.1236, 0.258, 0.1513], ["Se", "2i", 0.1448, 0.7465, 0.4561], ["Se", "2i", 0.3304, 0.9557, 0.8384], ["Se", "2i", 0.4305, 0.4494, 0.8032]], "relaxed_in": "r²SCAN+rVV10", "starting_structure": "a calculated one from the Alexandria database"}, "values": {"band_gap_eV": 1.02, "gap_type": "indirect", "valence_top_at": "Γ", "conduction_bottom_at": "near k = (0.37, 0.02, 0.03)", "least_direct_gap_eV": 1.13, "least_direct_gap_at": "Γ", "band_gap_with_spin_orbit_eV": 1.03}, "ground_state": {"method": "r²SCAN+rVV10", "program": "dft", "energy_above_hull_meV_per_atom": 83, "band_gap_eV": 0.59, "magnetic_order": "none"}, "notes_on_the_results": {"notes": ["The gap with spin–orbit coupling is HSE06's, plus the 0.01 eV that the coupling adds to the gap in r²SCAN on this structure.", "The remaining notes are on the crystal's structure and ground state.", "The crystal's relaxation moved far from the starting structure."]}, "run_times": {"this_property": ["HSE06 single point with band energies (12 atoms, 60 k-points, bands at 13 k-points): 46 s on 32 vCPUs (AMD EPYC).", "HSE06 single point (12 atoms, 60 k-points): 3.3 min on 32 vCPUs (AMD EPYC).", "r²SCAN single point (12 atoms, 36 k-points): 14 s on 4 vCPUs (AMD EPYC).", "r²SCAN single point (12 atoms, 120 k-points): 12 s on 16 vCPUs (AMD EPYC).", "r²SCAN single point with band energies, 3 runs (12 atoms, 72 k-points): from 9 s (bands at 15 k-points) to 22 s (bands at 231 k-points) on 16 vCPUs (AMD EPYC), summing to 45 s.", "r²SCAN+SOC single point with band energies (12 atoms, 60 k-points, with a search for the band edges over many further k-points): 28 s on 16 vCPUs (AMD EPYC).", "Together these used 2.5 vCPU-hours.", "Of these, the runs added for a study of the band edges with spin–orbit coupling (methods run: r²SCAN, r²SCAN+SOC) used 24 vCPU-minutes.", "A calculation may also rest on runs that weren't added for it."]}}